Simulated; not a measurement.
{"property": "binding energies and charge levels of a defect pair", "host": "monoclinic HfO₂", "formula": "HfO2", "space_group": "P2_1/c", "defect": "Lu on a site of Hf next to Sn on a site of Hf", "symbol": "Lu_Hf–Sn_Hf", "method": "The defects' values and the gaps are calculated by DFT, and not measured. The main ones are the hybrid HSE06's, with PBE0's and r²SCAN's beside them where those were obtained. The program is the DFT code, a plane-wave PAW code, at 420 eV, with one mean-value k-point in each supercell. In every functional the cell is held at r²SCAN's lattice, and the host's sites and the distances between them are r²SCAN's. At each charge r²SCAN relaxed many starts in the small cell (sites, bonds made or broken, spins and random moves), and the best of those in the main cell. HSE06 then relaxed the best few at the charges that might be stable, with further starts where a carrier might settle on one atom. PBE0, whose gap is wider, relaxed HSE06's lowest states again. Charged cells have Kumagai and Oba's correction (Phys. Rev. B 89, 195205), by our own code, with the static permittivity. Band edges are the perfect crystal's in the same functional, a hybrid's from a coarse mesh plus r²SCAN's change to a fine one, and they aren't shifted to the measured gap. As a check of the size, r²SCAN's lowest structures were relaxed again in the large cell. There is no spin–orbit coupling, dispersion term or vibrational energy. Each run's spin is collinear and fixed. Open shells with no net spin were tried only on dangling bonds in a covalent crystal, or where some moments had turned over by themselves. Holes on separate anions were mostly tried only with parallel spins, so their net spin is undecided.", "known_error": "Against 60 measured levels of pairs, most of them in Si and none a deep one in an oxide, this method's HSE06 missed by 0.09 eV on average and by at most 0.42, so close levels or spins may be in the wrong order, and 14 of the 60 came out metastable or at or beyond a band's edge. Against 18 measured binding energies HSE06 missed by 0.21 eV on average and by at most 0.74, nearly always binding too strongly. Other functionals' values weren't checked against measurements. Levels in wide-gap oxides and nitrides are probably less sure, since they move with the share of exact exchange. The large cell moved about 95% of r²SCAN's levels and bindings by 0.09 eV or less, though it tends to move a layered host's further. Searching 61 defects again, with three times the random moves, found a lower state in HSE06 for 5 of them, by 0.2 to 0.5 eV, and at 7 of 183 stable charges.", "definitions": "The two parts are nearest neighbours of their kinds of site, and an interstitial lies beside its partner or on an atom beside it. A binding energy is the separate parts' energy less the pair's, so it's positive where they attract. At a fixed charge the parts share it in the cheapest way that their counted states allow, which may leave a hole (h⁺) or an electron (e⁻) to the crystal. At a given Fermi level each has its own stable charge, and electrons come and go at that level. A neutral defect is the lowest of its neutral state and its charged ones with their carriers given to the crystal, at the band's edge or self-trapped. Each charge has the lowest sites, shape and spin that were found for it, so a level may join states on unlike sites. Levels are thermodynamic. Stable charges, structures and unlabelled values are HSE06's. A level at or just beyond an edge is of a localised state, and may lie inside the real gap, above all where HSE06's is too narrow. Another functional's values are for the same charges, from its own valence band, and may lie outside its own gap. They're left out where no such state was obtained in it, or its lowest isn't counted. A state isn't counted if a carrier has over 30% of its weight spread on the far half of the atoms, so shallow, hydrogen-like levels are missing, and such a donor or acceptor shows as charged across the gap. Nor is one in which the host breaks down at an extreme charge, by joining its anions with more holes than the parts bring or by further atoms leaving their sites, though most that have a milder charge's shape do count, as do most pairs with v_O at +2. Such states weren't searched in full. A state's energy is its cell's less the perfect cell's, with its electrons exchanged at the valence band's top and no reservoir for its atoms. Its nearest atoms are in Å from its middle. An atom's moment is the spin in its share of the cell, which can be a neighbour's dangling bond's. A small v is a vacancy.", "notes_with_values_in_HSE06_unless_they_name_another_method": ["Some of these results are doubtful; see the notes after them."], "band_gap_eV": {"HSE06": 5.69, "PBE0": 6.45, "r2SCAN": 4.59}, "binding_energies": {"at_fixed_charge": [{"reaction": "Lu_Hf(+1) + Sn_Hf(0) → Lu_Hf–Sn_Hf(+1)", "binding_eV": {"HSE06": 0.18, "PBE0": 0.17}}, {"reaction": "Lu_Hf(0) + Sn_Hf(0) → Lu_Hf–Sn_Hf(0)", "binding_eV": {"HSE06": 0.14, "PBE0": 0.14}}, {"reaction": "Lu_Hf(-1) + Sn_Hf(0) → Lu_Hf–Sn_Hf(-1)", "binding_eV": {"HSE06": 0.06, "PBE0": 0.06, "r2SCAN": 0.05, "r2SCAN_in_the_large_cell": 0.04}}, {"reaction": "Lu_Hf(-1) + Sn_Hf(-2) → Lu_Hf–Sn_Hf(-3)", "binding_eV": {"HSE06": -0.35, "PBE0": -0.34, "r2SCAN": -0.34, "r2SCAN_in_the_large_cell": -0.36}}], "by_fermi_level_in_HSE06": [{"fermi_level": "the host's own trapped hole's", "reaction": "Lu_Hf(+1) + Sn_Hf(+1) + e⁻ → Lu_Hf–Sn_Hf(+1)", "doubt": "Undecided, since in HSE06 it would move by -0.8 eV with the rearranged states that aren't counted.", "binding_eV": {"HSE06": 0.12}}, {"fermi_level": "mid-gap", "reaction": "Lu_Hf(-1) + Sn_Hf(0) → Lu_Hf–Sn_Hf(-1)", "binding_eV": {"HSE06": 0.06}}, {"fermi_level": "the conduction band's bottom", "reaction": "Lu_Hf(-1) + Sn_Hf(-2) → Lu_Hf–Sn_Hf(-3)", "binding_eV": {"HSE06": -0.35}}], "between_neutral_defects_in_HSE06": {"binding_eV": {"HSE06": 0.14}, "with_their_carriers_in_the_crystal": []}, "further_apart_in_r2SCAN": {"charge": -1, "about": "Some pairings beyond nearest neighbours, on the nearest pair's kinds of site, each relaxed once at its spin, with no search. A negative energy means that it's bound more strongly.", "pairings": [{"sites_apart_Å": 4.54, "energy_above_the_nearest_pair_eV": {"r2SCAN": 0.05}}]}}, "stable_charges_in_HSE06": [1, 0, -1, -3], "charge_transition_levels": [{"transition": "(+1/0)", "above_valence_band_eV": {"HSE06": 0.27, "PBE0": 0.65}, "below_conduction_band_in_HSE06_eV": 5.42}, {"transition": "(0/-1)", "above_valence_band_eV": {"HSE06": 0.56, "PBE0": 0.94, "r2SCAN": 0.09, "r2SCAN_in_the_large_cell": 0.08}, "below_conduction_band_in_HSE06_eV": 5.12}, {"transition": "(-1/-3)", "above_valence_band_eV": {"HSE06": 4.74, "PBE0": 5.14, "r2SCAN": 4.01, "r2SCAN_in_the_large_cell": 4.02}, "below_conduction_band_in_HSE06_eV": 0.94}], "levels_of_metastable_charges_between": [{"transition": "(-1/-2)", "above_valence_band_eV": {"HSE06": 5.01, "r2SCAN": 4.24}, "below_conduction_band_in_HSE06_eV": 0.67}, {"transition": "(-2/-3)", "above_valence_band_eV": {"HSE06": 4.48, "r2SCAN": 3.78}, "below_conduction_band_in_HSE06_eV": 1.21}], "parts_alone": {"Lu_Hf": {"stable_charges_in_HSE06": [1, 0, -1], "charge_transition_levels": [{"transition": "(+1/0)", "above_valence_band_eV": {"HSE06": 0.24, "PBE0": 0.62}, "below_conduction_band_in_HSE06_eV": 5.45}, {"transition": "(0/-1)", "above_valence_band_eV": {"HSE06": 0.49, "PBE0": 0.87}, "below_conduction_band_in_HSE06_eV": 5.2}]}, "Sn_Hf": {"stable_charges_in_HSE06": [1, 0, -2], "charge_transition_levels": [{"transition": "(+1/0)", "above_valence_band_eV": {"HSE06": 0.16, "PBE0": 0.54}, "below_conduction_band_in_HSE06_eV": 5.53}, {"transition": "(0/-2)", "above_valence_band_eV": {"HSE06": 4.54, "PBE0": 4.94, "r2SCAN": 3.82, "r2SCAN_in_the_large_cell": 3.82}, "below_conduction_band_in_HSE06_eV": 1.15}], "levels_of_metastable_charges_between": [{"transition": "(0/-1)", "above_valence_band_eV": {"HSE06": 4.76, "PBE0": 5.17, "r2SCAN": 4.01, "r2SCAN_in_the_large_cell": 4.01}, "below_conduction_band_in_HSE06_eV": 0.92}, {"transition": "(-1/-2)", "above_valence_band_eV": {"HSE06": 4.31, "PBE0": 4.71, "r2SCAN": 3.62, "r2SCAN_in_the_large_cell": 3.63}, "below_conduction_band_in_HSE06_eV": 1.37}]}}, "states": [{"method": "HSE06", "charge": 1, "stable_for_fermi_levels_eV": [0.0, 0.27], "net_spin_μB": 2, "structure": "One Lu lies on a 7-fold site of Hf, with 7 O at 2.18 to 2.38 Å. One Sn lies on a 7-fold site of Hf, with 6 O at 2.00 to 2.13 Å. Those two atoms are 3.96 Å apart. Its largest moments, in μB, are 0.79 on O, 0.58 on O and 0.37 on O.", "energy_eV": {"HSE06": 10691.943}, "of_which_Kumagai_Oba_correction_eV": -0.019, "nearest_atoms": ["Lu -1.45 1.32 0.31", "Sn 1.45 -1.32 -0.31", "O -0.32 -2.25 -0.45", "O 0.65 0.26 0.66", "O 0.68 -0.50 -2.06", "O 2.15 -2.51 1.23", "O 2.55 -2.73 -1.37", "O 3.01 -0.08 -1.07", "O -2.13 -0.12 -1.17", "O -0.61 2.15 2.16", "O -2.55 -0.18 1.52", "O -0.10 2.88 -0.51", "O -3.02 2.56 1.31", "O -2.53 2.51 -1.36", "O 2.67 0.05 1.64"], "next_state_found": {"method": "HSE06", "higher_by_eV": {"HSE06": 0.09}, "net_spin_μB": 2, "structure": "One Lu lies on a 7-fold site of Hf, with 7 O at 2.11 to 2.44 Å. One Sn lies on a 7-fold site of Hf, with 6 O at 2.00 to 2.13 Å. Those two atoms are 4.00 Å apart. Its largest moments, in μB, are 0.77 on O, 0.50 on O and 0.45 on O."}}, {"method": "HSE06", "charge": 0, "stable_for_fermi_levels_eV": [0.27, 0.56], "net_spin_μB": 1, "structure": "One Lu lies on a 7-fold site of Hf, with 7 O at 2.12 to 2.39 Å. One Sn lies on a 7-fold site of Hf, with 6 O at 2.00 to 2.12 Å. Those two atoms are 3.98 Å apart. Its largest moments, in μB, are 0.56 on O and 0.38 on O.", "energy_eV": {"HSE06": 10692.215}, "of_which_Kumagai_Oba_correction_eV": 0, "nearest_atoms": ["Lu -1.42 1.36 0.30", "Sn 1.42 -1.36 -0.30", "O -0.34 -2.29 -0.44", "O 0.64 0.22 0.68", "O 2.12 -2.55 1.25", "O 0.65 -0.54 -2.05", "O 2.52 -2.78 -1.35", "O 2.98 -0.13 -1.06", "O -0.23 2.94 -0.46", "O -0.68 2.05 2.26", "O -2.14 -0.14 -1.16", "O -3.05 2.53 1.33", "O -2.57 -0.21 1.53", "O -2.62 2.46 -1.36", "O 2.65 0.01 1.65"], "next_state_found": {"method": "HSE06", "higher_by_eV": {"HSE06": 0.07}, "net_spin_μB": 1, "structure": "One Lu lies on a 7-fold site of Hf, with 7 O at 2.13 to 2.33 Å. One Sn lies on a 7-fold site of Hf, with 7 O at 2.00 to 2.57 Å. Those two atoms are 3.86 Å apart. Its largest moments, in μB, are 0.80 on O."}}, {"method": "HSE06", "charge": -1, "stable_for_fermi_levels_eV": [0.56, 4.74], "net_spin_μB": 0, "structure": "One Lu lies on a 7-fold site of Hf, with 7 O at 2.14 to 2.35 Å. One Sn lies on a 7-fold site of Hf, with 7 O at 1.99 to 2.53 Å. Those two atoms are 3.88 Å apart.", "energy_eV": {"HSE06": 10692.78}, "of_which_Kumagai_Oba_correction_eV": 0.199, "nearest_atoms": ["Lu -1.42 1.30 0.25", "Sn 1.42 -1.30 -0.25", "O 0.42 0.20 0.58", "O -0.31 -2.34 -0.49", "O 2.10 -2.63 1.21", "O 0.68 -0.59 -2.10", "O 2.99 -0.16 -1.12", "O -0.25 2.94 -0.50", "O 2.52 -2.79 -1.38", "O -2.15 -0.18 -1.22", "O -0.66 2.02 2.22", "O -3.07 2.50 1.29", "O -2.59 -0.26 1.48", "O -2.62 2.43 -1.43", "O 2.72 -0.12 1.57"], "next_state_found": {"method": "HSE06", "higher_by_eV": {"HSE06": 0.05}, "net_spin_μB": 0, "structure": "One Lu lies on a 7-fold site of Hf, with 7 O at 2.14 to 2.33 Å. One Sn lies on a 7-fold site of Hf, with 7 O at 2.03 to 2.45 Å. Those two atoms are 3.44 Å apart."}}, {"method": "HSE06", "charge": -2, "stable_for_fermi_levels_eV": null, "net_spin_μB": 1, "structure": "One Lu lies on a 7-fold site of Hf, with 7 O at 2.15 to 2.32 Å. One Sn lies on a 7-fold site of Hf, with 7 O at 2.03 to 2.52 Å. Those two atoms are 3.24 Å apart. Its largest moments, in μB, are 0.41 on Sn.", "energy_eV": {"HSE06": 10697.792}, "of_which_Kumagai_Oba_correction_eV": 0.564}, {"method": "HSE06", "charge": -3, "stable_for_fermi_levels_eV": [4.74, 5.69], "net_spin_μB": 0, "structure": "One Lu lies on a 7-fold site of Hf, with 7 O at 2.09 to 2.42 Å. One Sn lies on a 7-fold site of Hf, with 7 O at 2.07 to 2.64 Å. Those two atoms are 3.81 Å apart.", "energy_eV": {"HSE06": 10702.267}, "of_which_Kumagai_Oba_correction_eV": 1.073, "nearest_atoms": ["Lu -1.38 -1.30 0.22", "Sn 1.38 1.30 -0.22", "O -0.48 0.43 -0.52", "O 0.49 -2.32 0.52", "O 0.36 3.04 0.53", "O -2.06 -2.79 -1.26", "O -0.58 -0.60 2.21", "O 0.77 2.02 -2.27", "O -2.99 -0.10 1.27", "O -2.50 -2.87 1.44", "O -2.65 -0.19 -1.50", "O 2.35 -0.31 1.42", "O 2.82 -0.39 -1.50", "O 3.32 2.61 -1.36", "O 2.81 2.53 1.62"], "next_state_found": {"method": "HSE06", "higher_by_eV": {"HSE06": 0.05}, "net_spin_μB": 0, "structure": "One Lu lies on a 7-fold site of Hf, with 7 O at 2.15 to 2.36 Å. One Sn lies on a 7-fold site of Hf, with 7 O at 2.13 to 2.60 Å. Those two atoms are 3.45 Å apart."}}], "search": {"charges_tried": [-5, -4, -3, -2, -1, 0, 1, 2], "r2SCAN_relaxations_in_the_small_cell": 374, "r2SCAN_relaxations_in_the_main_cell": 39, "HSE06_relaxations": 36}, "host_crystal": {"lattice": "relaxed in r²SCAN", "primitive_cell_Å": ["5.1140 0.0000 -0.0063", "0.0000 5.1815 0.0000", "-0.8642 0.0000 5.2243"], "atoms_Å": ["Hf 0.8923 0.2168 1.5230", "Hf 3.3574 4.9648 3.6950", "Hf 3.7896 2.8075 1.0828", "Hf 0.4602 2.3740 4.1351", "O -0.1845 3.8465 2.7241", "O 4.4343 1.3350 2.4938", "O 4.0022 1.2557 5.1060", "O 0.2476 3.9258 0.1120", "O 1.6318 0.8613 3.4243", "O 2.6180 4.3202 1.7937", "O 2.1859 3.4521 4.4058", "O 2.0639 1.7294 0.8121"], "static_permittivity_in_r2SCAN_xx_yy_zz": [19.8, 18.3, 15.0], "supercells": {"small": {"atoms": 96, "nearest_image_Å": 10.6}, "main": {"atoms": 144, "nearest_image_Å": 12.4, "matrix": [[-1, 2, -1], [1, 2, 1], [2, -1, -1]], "k_point": [0.23, -0.23, -0.208]}, "large": {"atoms": 288, "nearest_image_Å": 15.9}}}, "notes_on_the_results": {"notes_with_values_in_HSE06_unless_they_name_another_method": ["Lu_Hf(+2) has a state in which atoms of the host have joined or left their sites to take the further holes, which isn't counted. It would lie under the less positive charges for a Fermi level below 0.54 eV.", "In HSE06 the host traps a hole by itself, 0.10 eV from the band's edge, so a further one that a defect holds no more than 0.05 eV deeper isn't counted."]}, "run_times": ["search of many r²SCAN relaxations, four at a time, in the small cell, 10 runs (96 atoms): 1,225 to 3,311 s each on 16 vCPUs (AMD EPYC).", "r²SCAN relaxation, in the main cell, 41 runs: 66 to 426 s each on 8 vCPUs (AMD EPYC, Intel Xeon).", "HSE06 band edges, in the primitive cell (12 atoms): 17 s on 32 vCPUs (AMD EPYC).", "r²SCAN band edges, in the primitive cell, 2 runs (12 atoms): 8 to 42 s each on 32 vCPUs (AMD EPYC).", "HSE06 relaxation, in the main cell, 37 runs: 7 to 43 s each on one H100.", "r²SCAN relaxation, in the large cell: 94 s on 32 vCPUs (AMD EPYC).", "r²SCAN relaxation, in the large cell, 4 runs: 7 to 13 s each on one H100.", "PBE0 relaxation, in the main cell, 6 runs: 7 to 21 s each on one H100.", "PBE0 band edges, in the primitive cell (12 atoms): 15 s on 32 vCPUs (AMD EPYC)."]}